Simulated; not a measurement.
{"formula": "CaRh3O6", "space_group": "P2_1/m", "property": "orbital make-up of the electronic states", "method": {"name": "r²SCAN, with Löwdin's projections of the states", "program": "our DFT code", "known_error": "In our tests on 61 crystals, our DFT code and VASP agreed within 0.05 eV on a centre and 1 point on a share nine times in ten, but another choice of orbitals often changes a share by 10 to 60% of itself, and typically moves a centre by 0.1 eV, or by 0.3 for an early metal's d and 0.7 for a metal's p."}, "notes": ["Our DFT code projects the states on free atoms' orbitals, made orthogonal by Löwdin's method, and our own script averages over energy, so counts and shares are approximate.", "A shell's centre is the mean energy of the middle 80% of its filled states, over all its element's atoms, and its marks are the means around their 10% and 90% points. Its count includes its share of the bonds, so a formally empty shell has one too.", "What a shell has below the lowest energy that is counted, as in the 2s bands of N, O and F, is left out, so its count can be short.", "Energies are from the valence-band top, and states are counted down to −12 eV. A shell may have gaps between its marks, so its centre is a mean and needn't be a level. Weight in a distant band can pull a mark far out, and the centre too.", "The shares of the highest filled and the lowest empty state are means over any states that are degenerate with them. Those within 0.3 eV can differ, since a flatter band nearby can outweigh that state.", "The rest of the states lies in shells that aren't named, such as most elements' outer s, or in no orbital, as between the atoms. Most metals' empty p shells aren't projected on, so their neighbours' counts and shares take in part of that weight.", "The empty d shell of Ca is projected on for the shares, and not for the counts.", "The d shell of Ca is wide enough to take in part of the neighbours' states, so its weight in the filled states can be too high.", "The remaining notes are on the crystal's structure and ground state.", "r²SCAN can choose the wrong magnetic order, or give one to a crystal that really has none."], "caution": "The crystal's structure or ground state is in some doubt; see the notes after the results.", "structure": {"cell": {"a": 8.793, "b": 3.093, "c": 8.95, "beta": 114.5}, "sites": [["Ca", "2e", 0.1257, 0.25, 0.389], ["Rh", "2e", 0.2498, 0.25, 0.7629], ["Rh", "2e", 0.4527, 0.25, 0.339], ["Rh", "2e", 0.8545, 0.25, 0.0015], ["O", "2e", 0.0475, 0.25, 0.8224], ["O", "2e", 0.2316, 0.25, 0.1507], ["O", "2e", 0.4494, 0.25, 0.7245], ["O", "2e", 0.6438, 0.25, 0.5732], ["O", "2e", 0.6764, 0.25, 0.0789], ["O", "2e", 0.8535, 0.25, 0.3982]], "relaxed_in": "r²SCAN", "starting_structure": "a calculated one from the Alexandria database"}, "values": {"filled_shells": {"Rh 4d": {"electrons_per_atom": 7.2, "centre_eV": -2.88, "lower_mark_eV": -6.7, "upper_mark_eV": -0.5}, "O 2p": {"electrons_per_atom": 4.9, "centre_eV": -4.45, "lower_mark_eV": -6.8, "upper_mark_eV": -1.3}}, "shares_within_0.3_eV_of_the_valence_band_top_percent": {"Rh 4d": 61, "O 2p": 35, "Ca 3d": 1, "the rest": 3}, "shares_within_0.3_eV_of_the_conduction_band_bottom_percent": {"Rh 4d": 57, "O 2p": 40, "Ca 3d": 1, "the rest": 3}, "shares_of_the_highest_filled_state_percent": {"Rh 4d": 62, "O 2p": 34, "the rest": 5}, "shares_of_the_lowest_empty_state_percent": {"Rh 4d": 56, "O 2p": 41, "Ca 3d": 1, "the rest": 2}}, "ground_state": {"method": "r²SCAN", "program": "our DFT code", "energy_above_hull_meV_per_atom": 84, "magnetic_order": "antiferromagnetic"}, "notes_on_the_results": {"notes": ["The remaining notes are on the crystal's structure and ground state.", "The crystal lies 84 meV per atom above another structure of this formula, one built by analogy with a form of CaMn₃O₆, in space group P2_1/c.", "In r²SCAN, a gap as narrow as this crystal's is often half the real one, or less."]}, "run_times": {"this_property": ["Our DFT code, r²SCAN single point with density of states, 2 runs (20 atoms, 160 k-points, 882-point k-mesh for the density of states, spin-polarised): 4.5 to 6.9 min each on 16 vCPUs (Intel Xeon).", "Of these, the runs added for the analysis of the shells (methods run: r²SCAN) used 71 vCPU-minutes.", "Of these, the runs added for the analysis of the band edges (methods run: r²SCAN) used 1.8 vCPU-hours.", "A calculation may also rest on runs that weren't added for it."]}}